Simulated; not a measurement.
{"formula": "Ba2Ag3Ga4Al", "space_group": "P-4m2", "property": "optical response and colour of a metal", "method": {"name": "r²SCAN", "program": "dft", "known_error": "In our tests on 21 metals, its reflectance near 633 nm missed the measured one by 4 percentage points in the median, but by 19 to 28 in copper, TiN and AuAl₂, and in an earlier test by 38 in VN."}, "notes": ["The spectrum is that of independent particles, without local fields or spin–orbit coupling. The free electrons' damping isn't calculated, but taken as 0.1 eV. The transitions between bands are smeared by 0.1 eV, and their lifetimes, which would smooth peaks and dips, are left out.", "A reflectance is a flat surface's at normal incidence, and the colour is that of its mirror reflection in daylight. They and ε are means over polarisations. The film is free-standing and has that mean ε, and the sunlight is AM1.5G. The sphere is far smaller than the wavelength, and a value for a range is a mean over photon energy.", "r²SCAN puts the filled d bands of Ag too high, so any transitions from them begin too low, in a true metal by some tenths of an eV.", "The lowest plasmon is taken as the first energy at which ε₁ rises through zero with an ε₂ under 2, or under 5 if that zero is sharp. The strongest peak of energy loss can lie far higher. Over 8 eV ε₁ often grazes zero, so the plasmon can be many eV wide, and another zero could have counted. Its energy hasn't been tested against measurement."], "structure": {"cell": {"a": 4.533, "c": 11.302}, "sites": [["Ba", "2g", 0, 0.5, 0.2516], ["Ag", "1a", 0, 0, 0], ["Ag", "2g", 0, 0.5, 0.6284], ["Ga", "1c", 0.5, 0.5, 0.5], ["Ga", "1d", 0, 0, 0.5], ["Ga", "2g", 0, 0.5, 0.8724], ["Al", "1b", 0.5, 0.5, 0]], "relaxed_in": "r²SCAN", "starting_structure": "a calculated one from the Alexandria database"}, "values": {"unscreened_plasma_energy_of_free_electrons_eV": 4.42, "least_unscreened_plasma_energy_over_polarisations_eV": 3.2, "polarisation_of_plasmon_and_onset": "across c", "lowest_plasmon_eV": 11.2, "interband_onset_eV": null, "reflectance_percent": {"450 nm": 50, "550 nm": 56, "633 nm": 62, "650 nm": 62}, "permittivity_at_633_nm": {"ε1": -8.7, "ε2": 16}, "interband_ε2": {"0.5 eV": 84, "0.75 eV": 45, "1 eV": 30, "1.25 eV": 24, "1.5 eV": 19, "2 eV": 15, "3 eV": 9.3, "5 eV": 5.1}, "plasmonic_quality_−ε1/ε2_at_633_nm": 0.54, "colour_CIELAB": {"L*": 80, "a*": 4, "b*": 7, "C*": 8}, "sunlight_absorbed_by_an_opaque_piece_percent": 36, "daylight_through_a_10_nm_film_percent": 33, "width_of_hyperbolic_range_eV": 0.0, "absorption_of_a_small_sphere_in_water_um2_per_um3": {"400 to 700 nm": 22, "700 to 1350 nm": 5.7}, "mean_interband_ε2_from_800_to_2500_nm": 36}, "ground_state": {"method": "r²SCAN", "program": "dft", "energy_above_hull_meV_per_atom": 60, "magnetic_order": "none"}, "notes_on_the_results": {"notes": ["The free electrons' plasma energy is 4.42 eV (4.9 across c and 3.2 along c). The plasmon is given for light polarised across c, where the crystal conducts best. With the transitions between bands, the lowest plasmon lies at 11.20 eV, where that polarisation's ε₁ rises through zero and ε₂, with the free electrons' part, is 0.87.", "For light polarised across c, the ε₂ of the transitions between bands is already over 1 at 0.3 eV, the lowest energy that is looked at, so no onset is given. A clear window, in which it stays under 1 just above the plasmon, is looked for only where the plasmon lies under 5 eV.", "At 633 nm, by axis, ε is −11 + 19i across c and −5.0 + 10i along c. Depending on the polarisation, it reflects 66% across c and 55% along c, a contrast of 10 points by the unrounded values.", "The absorption of a small sphere of it in water has no strong, clear peak between 0.5 and 5 eV, but rises to 99 μm² per μm³ by 5 eV. The sphere's plasmon needs ε₁ near −3.5 and a small ε₂.", "From 2.44 eV to 3.68 eV, ε₁ is negative for one polarisation and positive for another. But to count as hyperbolic it has to be larger in size than ε₂ in both, and no such range is 0.05 eV wide. Within that stretch it comes nearest at 2.68 eV, where ε is −5.5 + 11i across c and 2.5 + 8.5i along c."]}, "run_times": {"this_property": ["r²SCAN single point with independent-particle optics (10 atoms, 256 k-points, 128-point k-mesh for the optics, 145 bands, k·p interpolation between the k-points): 1.7 min on 4 vCPUs (AMD EPYC)."]}}